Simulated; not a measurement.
{"formula": "Eu", "space_group": "Im-3m", "property": "the elastic constants, and the bulk, shear and Young's moduli", "method": {"name": "small strains, starting from the crystal as relaxed in revPBE", "program": "our DFT code", "run_in": "revPBE", "as_run": ["Our DFT code strained the relaxed crystal, in revPBE."], "in_general": "The cell is strained slightly along each independent direction, its atoms are relaxed, and the elastic constants are read from the stresses, in the ground state's own method and magnetic order. The moduli are Hill's means for a dense polycrystal at 0 K. They say how a perfect crystal gives at first, and nothing of when it yields or breaks. Our DFT code, VASP or ABINIT gives the forces and stresses, and our own scripts fit the constants to them. Outside our DFT code they also relax the atoms, and they correct VASP's stress for its cutoff."}, "notes": ["Our DFT code strained the relaxed crystal, in revPBE."], "caution": "Some of these results are doubtful; see the notes after them.", "structure": {"cell": {"a": 4.484}, "sites": [["Eu", "2a", 0, 0, 0]], "relaxed_in": "revPBE", "starting_structure": "a measured one from the Crystallography Open Database"}, "values": {"bulk_modulus_in_GPa": 13, "shear_modulus_in_GPa": 8, "Young's_modulus_in_GPa": 19}, "notes_on_the_results": {"notes": ["Elastic constants in GPa (atoms relaxed under strains of about 2%, averaged over magnetic domains): C₁₁ = 15.6, C₁₂ = 11.7, C₄₄ = 16.9.", "A polycrystal, by Hill's mean: bulk modulus 13.0 GPa, shear modulus 7.6 GPa, Young's modulus 19.0 GPa, Poisson's ratio 0.26. The crystal is so anisotropic that the mean is only a rough guide, since Reuss's and Voigt's bounds put the shear modulus between 4.2 and 10.9 GPa."]}, "run_times": {"this_calculation": ["Our DFT code, revPBE relaxation in a fixed cell for the elastic constants, 7 runs (4 atoms, 2,166 k-points, spin-polarised): from 47 s (3 steps) to 4.3 min (4 steps) on 16 vCPUs, summing to 17 min."]}}